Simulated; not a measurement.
{"material": "amorphous Hf₇₃Al₂₇ oxynitride with 40% N", "nominal_atomic_percent": {"Al": 10.57, "Hf": 28.58, "N": 24.34, "O": 36.51}, "how_its_cells_were_made": "The learned potential PET-MAD-S 1.6 cooled 6 melts of about 101 atoms (starting temperature 4400 to 4500 K) at 96 to 290 K/ps, with its pressure corrected to DFT's, to 45% of their starting temperature, and then to 300 K in a few ps. VASP, in r²SCAN+rVV10 without spin, then relaxed each glass's atoms and volume at 0 K. Springs kept the hot anions from pairing. So fast a quench leaves more disorder than a real glass has, and the composition may really crystallise or unmix.", "cell": "Number 6 of 6. One cell's values scatter about the glass's.", "atoms_in_the_cell": {"Al": 10, "Hf": 29, "N": 24, "O": 37}, "structure": {"method": "A learned potential's quench, last relaxed in r²SCAN+rVV10 by our DFT code.", "cubic_cell_side_angstrom": 10.7, "positions_angstrom": {"Al": [[6.37, 1.03, 3.56], [1.32, 4.33, 9.44], [2.61, 8.1, 0.66], [0.26, 6.2, 1.36], [5.28, 1.98, 8.94], [5.52, 7.65, 8.1], [8.77, 0.48, 4.57], [2.84, 4.67, 1.69], [8.23, 6.44, 2.26], [9.22, 1.59, 0.91]], "Hf": [[1.49, 1.56, 0.3], [3.49, 10.2, 3.15], [5.79, 10.15, 6.41], [7.97, 7.27, 9.68], [0.2, 1.2, 8.2], [1.35, 4.72, 4.33], [2.78, 9.99, 8.49], [7.97, 2.32, 6.71], [4.91, 6.79, 2.19], [9.28, 8.72, 6.93], [10.62, 9.44, 2.37], [3.84, 2.5, 4.37], [0.79, 1.79, 5.21], [6.57, 4.72, 8.21], [4.56, 0.13, 0.37], [6.36, 3.42, 1.46], [1.15, 6.81, 7.65], [10.62, 8.99, 9.78], [4.36, 5.14, 10.05], [3.55, 4.41, 6.89], [4.11, 7.48, 5.66], [7.68, 8.38, 4.31], [6.2, 5.13, 5.06], [8.91, 3.82, 3.49], [8.87, 4.14, 10.29], [7.34, 9.44, 1.45], [7.62, 10.47, 9.26], [9.26, 5.59, 6.71], [1.3, 9.58, 5.3]], "N": [[1.53, 0.24, 6.91], [4.95, 3.67, 5.58], [2.22, 3.33, 5.68], [9.83, 7.5, 8.47], [6.46, 0.92, 7.8], [9.09, 8.17, 2.8], [7.82, 2.05, 4.51], [0.4, 8.03, 6.17], [10.46, 10.65, 4.41], [8.43, 3.1, 1.56], [6.67, 7.67, 2.32], [9.44, 10.34, 8.36], [9.93, 2.07, 6.56], [8.3, 7.18, 5.81], [5.8, 6.5, 9.47], [8.73, 8.88, 10.68], [2.9, 0.63, 1.48], [4.77, 3.69, 8.5], [4.39, 8.92, 7.39], [7.65, 4.35, 6.36], [1.17, 0.02, 9.75], [5.32, 6.15, 6.83], [0.74, 8.01, 0.87], [7.17, 4.99, 3.18]], "O": [[6.13, 9.55, 10.5], [6.64, 4.3, 10.4], [3.75, 8.41, 2.09], [3.26, 9.11, 4.98], [2.45, 3.77, 0.24], [7.72, 10.47, 3.25], [2.69, 5.41, 8.73], [2.91, 3.72, 3.15], [0.24, 3.06, 3.69], [1.63, 9.22, 3.23], [7.91, 10.01, 5.74], [7.95, 3.05, 8.68], [5.14, 0.6, 4.84], [2.48, 6.1, 5.98], [4.71, 4.78, 1.45], [7.1, 8.66, 8.1], [5.4, 2.38, 2.92], [5.47, 10.54, 2.27], [7.91, 0.61, 0.41], [10.21, 5.0, 5.07], [1.62, 5.7, 2.47], [2.5, 0.92, 4.32], [3.48, 9.23, 10.32], [4.59, 6.28, 4.06], [9.78, 5.49, 2.5], [3.95, 0.81, 9.14], [5.55, 1.95, 0.05], [8.39, 6.07, 0.51], [8.39, 5.5, 8.71], [10.58, 0.66, 1.5], [10.07, 2.37, 10.27], [5.8, 8.54, 5.04], [3.29, 6.45, 0.57], [0.12, 5.06, 10.6], [0.28, 5.01, 7.9], [1.73, 8.22, 8.86], [1.47, 2.63, 8.97]]}}, "density": {"method": "The volume that VASP's r²SCAN+rVV10 gave after the learned potential's quench.", "known_error": "It was 4% from the measured density (root mean square) in 45 oxide glasses and dense films.", "g_per_cm3": 8.64}, "thermal_conductivity": {"method": "Calculated by the harmonic theory of Allen and Feldman, in r²SCAN+rVV10 without spin, by our plane-wave PAW DFT code. That relaxed the cell's atoms again at its volume, to 0.003 eV/Å, and found its force constants by perturbation theory, at 500 eV and Γ. They were interpolated to 4×4×4 wavevectors, with the long-ranged forces of the Born charges. A mode's diffusivity sums its couplings to the others by the heat flux, and we gave that sum's delta function a Gaussian's standard deviation of 1.2 meV, which is four spacings of the lower half of the modes. The modes have Bose–Einstein statistics, and the structure is frozen at every temperature. Anharmonicity, the long free paths of sound waves, any electrons' heat and a film's interfaces are left out.", "known_error": "It usually reads low, and it failed its check on films. For about 55 bulk oxide glasses at room temperature, it gave a median 0.8 of the measured value, and 0.65 to 1.1 for eight in ten. About a quarter of those were measured as diffusivities, which we multiplied by our own heat capacities. For 19 oxide and nitride films the median was 0.8 too, but that range was 0.5 to 1.6, and it predicted the changes between one laboratory's films no better than assuming none. In–Zn and In–Ga–Zn oxides read 0.45 to 0.75, and no oxide of Hf or Zr could be checked. Other temperatures are nearly unchecked, and the cold values can be much lower still, as Si₃N₄'s was at 100 K.", "at_300_k_w_per_m_k": 0.786, "along_x_y_and_z_at_300_k_w_per_m_k": [0.801, 0.723, 0.833], "by_temperature_w_per_m_k": {"100 K": 0.373, "150 K": 0.518, "200 K": 0.634, "250 K": 0.721, "300 K": 0.786, "400 K": 0.869, "500 K": 0.916, "600 K": 0.945}}, "dielectric_response": {"method": "Perturbation theory in r²SCAN+rVV10 by our DFT code, on a shifted 2×2×2 mesh, with the ions' part from the harmonic modes at Γ. One soft mode can dominate that part in a cell.", "known_error": "These weren't themselves checked against measurements. In 356 oxide cells both constants were a median 2% above those of a method in VASP, whose static constant erred by about 25% against measured oxides. That one was 1.6 to 1.8 times too high for five of nine films with much La or Zr, and only 0.4 to 0.6 of the four highest measured constants, those of Nb₂O₅, SrTa₂O₆, LaLuO₃ and a bismuth borate.", "electronic_dielectric_constant": 5.29, "static_dielectric_constant": 23.3, "mean_born_charges_e": {"Al": 2.99, "Hf": 4.84, "N": -3.14, "O": -2.57}}, "notes_on_the_results": {"remarks": ["1 of the 6 melts showed Bragg peaks at first, and ended amorphous only when cooled again, faster."]}, "run_times": ["r²SCAN+rVV10 relaxation, perturbation theory with a field and Allen–Feldman sums in our DFT code (100 atoms): 791 s on 16 vCPUs (AMD EPYC)."]}